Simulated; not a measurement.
{"title": "Selective deposition: binding and first reactions of OctSH [1-octanethiol] on amorphous Si₃N₄ with 4.3 NH₂ and 4.3 NH per nm²", "notation": "A star marks what is bound to the surface.", "series": [{"series": "Selective deposition: OctSH [1-octanethiol] on each surface", "what_changes": "the surface"}, {"series": "Selective deposition: each inhibitor on amorphous Si₃N₄ with 4.3 NH₂ and 4.3 NH per nm²", "what_changes": "the inhibitor"}], "method": {"slab": "The slab was cut from a glass that learned NEP potentials quenched from the melt, and that r²SCAN+rVV10 relaxed to zero stress. Its lower part is held, and the cut bonds there are capped with H. The learned PET-MAD-S 1.6 annealed both the glass and the slab's top, and r²SCAN+rVV10 then chose among several forms. The cell holds 2 copies of that patch, and the counts and areas in its description are for one. For this record DFT relaxed all but the 78 held atoms of the slab's 210 (Si₆₂N₉₂H₅₆), in a periodic cell of 14.85 by 15.68 Å at 91° (2.33 nm²) that is 32.5 Å high.", "dft": "Plane-wave PAW DFT, with a cutoff of 510 eV (around which the plane waves fade out), the Γ point alone, Gaussian smearing of 0.01 eV and a dipole correction. Each gas is one molecule in a box, at the same cutoff. Structures were converged on r²SCAN+rVV10's own forces, to 0.03 eV/Å unless a doubt says otherwise, by our optimiser, in which a learned potential only chooses the next point. Each energy is then a single point with a search for lower electronic states, magnetic ones included. The values in HSE06-D3(BJ), optB88-vdW, rev-vdW-DF2 and ωB97M-V are such single points on r²SCAN+rVV10's structures, and not those methods' own minima or saddles.", "search_for_poses": "Poses of the whole molecule were proposed by the learned potential PET-MAD-S 1.6.0 and another learned potential, from 240 starts and by brief heating. DFT relaxed 7 of the lowest. The bound state is the lowest that stayed whole, of those and of the reactions' own starts, and a lower one may exist.", "search_for_reactions": "The sorts of reaction were chosen by rule, from the molecule's groups and the face's sites. Each was searched with the potential PET-MAD (PET-MAD-S 1.6, learned from r²SCAN without spin), with D3(BJ) added, from many docked starts at a few sites of each kind and from the lowest poses, by climbing from half-made bonds and by driving them. A second search with a learned potential proposed further paths. DFT followed the likeliest paths of the likeliest sorts, going by their tops and by how firmly their products are held. A product is its own path's, and a lower one may lie at another site. A saddle has a negative curvature in DFT, and was followed down on both sides. No barrier was searched for between the gas, the bound state and a path's own start. A lower path, or another reaction altogether, may exist.", "warnings": "The optimiser's points go through the program's interface for dynamics, which can warn of a trajectory's energy whenever the search jumps to an unrelated structure. A real change of electronic state at a given structure shows against its single point, and is then listed as a doubt.", "states": "All of these are r²SCAN+rVV10's, unless a key names another method. An atom's number is its place in the cell, and a bonded neighbour is any atom within about 1.3 times the sum of the covalent radii, which at a saddle can be a mere contact. Energies count from the surface before the step, with any arriving gas far away. An imaginary wavenumber is from DFT's curvature along a direction that the optimiser's model gave, so its size is a lower limit. A slab's gap and edges are those of the whole thin slab at its k-points, surface states and underside included, so they aren't the material's own. Where a molecule has no bound empty level, its LUMO is a state of its box. The dipole is the whole cell's, and is positive where its positive end is on top. Lists of vibrations hold the other atoms still, and so can give a smaller imaginary one. Positions are those of the molecule and the atoms that hold it, with the vacuum along +z."}, "known_errors": ["This method's transition states missed our check against measurements: r²SCAN+rVV10 put 18 of 19, mostly of small molecules on silicon and metals, lower against the gas than experiments do, and was off by 0.38 eV on average (76% of their mean size, or 3.7 decades in a rate at 250 °C), and rev-vdW-DF2 by 0.30 eV (59%). A second check judged r²SCAN+rVV10's mean errors by pass marks that we fixed beforehand. Its measurements are mostly of small molecules, and its desorptions mostly of weakly bound ones, near 200 K. The 55 free-energy barriers to desorption from metals were 22% off, mostly too high, which passes, but is no better than guessing one value for all (rev-vdW-DF2 was 30% off, mostly too low, and misses). Without Au and Ag r²SCAN+rVV10's error is 32%, which would miss. The 31 on bare oxides and graphite were 18% off, which passes (rev-vdW-DF2 was 29% off, and misses). The 20 prefactors of desorption were 1.5 decades off, mostly too high, which only just passes, but is no better than guessing one value for all. The 16 free-energy barriers to a first reaction on metals were 26% off, mostly too low, which misses (rev-vdW-DF2 was 26% off, mostly too low, and misses). The 14 free-energy barriers to a layer's decomposition on metals were 51% off, mostly too high, which misses, and is no better than guessing one value for all (rev-vdW-DF2 was 50% off, and misses). The worst was four times too high, in a perfect layer that left its fragments no free site, and 3 more layers gave no value. The 10 chances that a precursor reacts at a collision were 4.2 decades off, too high in 8, which misses, and is no better than guessing one value for all (rev-vdW-DF2 was 4.0 decades off, too high in 8, and misses). About half of those references are our estimates from the dose that saturates a face, whereas the calculation is for its best site. The 12 chances that H₂ or CH₄ reacts at a collision with a metal were 1.6 decades off, too high in 12, which passes (rev-vdW-DF2 was 1.0 decades off, too high in 10, and passes). The 43 full layers' densities were 27% off, which misses. On metals the outcome was right for 42 of 43 molecules that react on heating, and 18 of 27 that leave whole, which misses. Another 5 of its slowest cases hadn't ended. No rate was checked for a precursor of Mo, Ru or Hf, on a native oxide, or for any precursor on a layer.", "In r²SCAN+rVV10, 39 bound states moved by 0.02 eV on average (1% of the binding), and by 0.2 eV at most. The tops of 34 fastest reactions moved by 0.11 eV (11% of the barrier): four were lower by 0.1 to 0.5 eV, and three were higher, the worst by 0.8 and 1.2 eV. Once a slower reaction's top fell by 0.5 eV, which made it the fastest. Both searches share their potentials and their rules for sites, so they can miss the same path.", "Outside the rates, energies are electronic ones, extrapolated to no smearing, with no zero-point, thermal or entropy terms and no spin–orbit coupling. They hold for this slab and coverage, and the slab's size wasn't varied for this case.", "The face is one ideal slab, without steps, defects or impurities other than any that its description names, and it carries one such molecule in each cell.", "These are calculated steps on ideal slabs, and no forecast of whether or where a film grows, even where the methods agree. A rule that we built on such steps called 22 of 50 published cases of selective deposition rightly (44%), where always saying “no selectivity” gets 25.", "The Si₃N₄ slab isn't in its lowest form. The values here count from the slab as it was prepared, unless they say otherwise."], "doubts": ["This is one patch of 1.2 nm² of one glass, whose sites differ from each other and from other patches'. Its top has tetrahedra that share an edge, which may be unusually reactive."], "binding": {"value": {"quantity": "adsorption energy, which is negative where it binds. With its sign turned it's the barrier to desorption, if none lies in the way of adsorption", "eV": {"r²SCAN+rVV10": -1.03, "HSE06-D3(BJ)": -1.2, "optB88-vdW": -1.23, "rev-vdW-DF2": -0.96, "ωB97M-V": -1.08}, "agreement": "The slab's 5 methods with dispersion agree on the sign, and span 0.27 eV, or 26% of r²SCAN+rVV10's value."}, "relaxed_poses_above_the_lowest_in_r²SCAN+rVV10_eV": "0.00, 0.01, 0.02, 0.07, 0.08, 0.08, 0.09. These are the relaxations' own energies, before any search for a lower magnetic state.", "held_by": "1 hydrogen bond between its H and the face's N and 1 hydrogen bond between its S and the face's H", "shortest_distances_Å": {"its H to the face's N": 2.0, "its S to the face's H": 2.45}, "states": {"the surface alone": {"bonded_neighbours_Å": {"N193": "H195 1.01, H197 1.01, Si125 1.72", "H201": "N199 1.01"}, "bader_charges_e": {"N193": -1.57, "H201": 0.38}, "gap_eV": {"r²SCAN+rVV10": 3.77, "HSE06-D3(BJ)": 4.4}, "band_edges_from_the_vacuum_eV": {"r²SCAN+rVV10": {"highest_filled": -4.53, "lowest_empty": -0.76}, "HSE06-D3(BJ)": {"highest_filled": -5.15, "lowest_empty": -0.75}}, "dipole_e_Å": 0.96}, "the free molecule": {"bonded_neighbours_Å": {"S219": "H237 1.34, C218 1.82", "H237": "S219 1.34"}, "bader_charges_e": {"S219": 0.0, "H237": -0.06}, "homo_lumo_gap_eV": {"r²SCAN+rVV10": 5.35, "HSE06-D3(BJ)": 5.73}}, "the bound molecule": {"bonded_neighbours_Å": {"N193": "H195 1.01, H197 1.01, Si125 1.74", "H201": "N199 1.02", "S219": "H237 1.37, C218 1.83", "H237": "S219 1.37"}, "bader_charges_e": {"N193": -1.53, "H201": 0.4, "S219": -0.19, "H237": 0.12, "sum over the atoms from the gas": -0.05}, "gap_eV": {"r²SCAN+rVV10": 3.82, "HSE06-D3(BJ)": 4.47}, "dipole_e_Å": 0.83}}, "vibrations": {"method": "r²SCAN+rVV10, harmonic, with imaginary wavenumbers written as negative", "moving_atoms": "C8H20NS", "zero_point_energy_less_the_reactants_eV": 0.05, "wavenumbers_per_cm": [3586, 3487, 3086, 3077, 3075, 3051, 3043, 3032, 3022, 3019, 3011, 3001, 2996, 2996, 2990, 2987, 2978, 2971, 2963, 2323, 1547, 1510, 1498, 1495, 1491, 1483, 1479, 1476, 1473, 1467, 1402, 1388, 1383, 1366, 1362, 1338, 1328, 1326, 1317, 1299, 1281, 1248, 1244, 1222, 1190, 1148, 1115, 1085, 1075, 1056, 1048, 1041, 1008, 987, 935, 919, 892, 880, 876, 800, 758, 753, 745, 725, 653, 647, 521, 509, 425, 386, 374, 292, 268, 251, 244, 226, 199, 191, 153, 140, 126, 116, 100, 88, 77, 60, 56, 53, 37, 32]}, "positions_Å": "Si125 12.74 3.97 12.37; N193 12.27 4.54 13.94; H195 11.31 4.85 14.03; H197 12.52 3.92 14.71; N199 14.05 10.40 14.04; H201 14.14 9.41 14.26; C211 6.97 13.95 16.27; C212 7.42 12.69 16.99; C213 8.71 12.10 16.42; C214 9.23 10.90 17.20; C215 10.52 10.32 16.63; C216 11.08 9.20 17.49; C217 12.41 8.62 17.00; C218 12.26 7.77 15.75; S219 13.89 7.15 15.20; H220 6.06 14.36 16.72; H221 6.74 13.75 15.22; H222 7.74 14.73 16.33; H223 7.57 12.90 18.06; H224 6.62 11.94 16.95; H225 9.48 12.88 16.41; H226 8.55 11.82 15.37; H227 8.47 10.11 17.23; H228 9.39 11.20 18.24; H229 11.27 11.12 16.54; H230 10.32 9.97 15.61; H231 11.23 9.58 18.51; H232 10.35 8.39 17.57; H233 13.11 9.45 16.80; H234 12.87 8.01 17.78; H235 11.81 8.34 14.93; H236 11.63 6.91 15.95; H237 13.38 6.13 14.44"}, "reactions": [{"sort": "condensation of its S–H with the face's N–H group", "equation": "NH₂* + OctSH → C₈H₁₇S* + NH₃", "reacting_bonds": {"where_the_path's_search_began": "in place of an NH₂ bonded to one Si", "bonds_to_form": ["H237–N205", "Si141–S219"], "bonds_to_break": ["S219–H237"], "bonds_free_to_break_or_stay": ["Si141–N205"]}, "outcome": "Two saddles were found on the path.", "values": [{"quantity": "barrier, from the bound molecule to the highest saddle", "eV": {"r²SCAN+rVV10": 1.09, "HSE06-D3(BJ)": 1.09, "optB88-vdW": 1.08, "rev-vdW-DF2": 1.02, "ωB97M-V": 1.13}, "agreement": "The slab's 5 methods with dispersion span 0.11 eV, or 10% of r²SCAN+rVV10's value."}, {"quantity": "energy of the highest saddle, from the reactants apart", "eV": {"r²SCAN+rVV10": 0.06, "HSE06-D3(BJ)": -0.11, "optB88-vdW": -0.15, "rev-vdW-DF2": 0.06, "ωB97M-V": 0.05}, "agreement": "The slab's 5 methods with dispersion disagree on the sign, and span 0.21 eV, about a value near zero."}, {"quantity": "reaction energy with all the products on the surface, from the reactants apart", "eV": {"r²SCAN+rVV10": -0.95, "HSE06-D3(BJ)": -1.16, "optB88-vdW": -1.17, "rev-vdW-DF2": -0.92, "ωB97M-V": -1.02}, "agreement": "The slab's 5 methods with dispersion agree on the sign, and span 0.25 eV, or 26% of r²SCAN+rVV10's value."}, {"quantity": "reaction energy with the by-product in the gas, from the reactants apart", "eV": {"r²SCAN+rVV10": -0.42, "HSE06-D3(BJ)": -0.62, "optB88-vdW": -0.61, "rev-vdW-DF2": -0.42, "ωB97M-V": -0.49}, "agreement": "The slab's 5 methods with dispersion agree on the sign, and span 0.20 eV, or 48% of r²SCAN+rVV10's value."}, {"quantity": "desorption energy of the by-product, which includes the surface's relaxation afterwards, with no barrier searched for", "eV": {"r²SCAN+rVV10": 0.53, "HSE06-D3(BJ)": 0.54, "optB88-vdW": 0.55, "rev-vdW-DF2": 0.5, "ωB97M-V": 0.53}, "agreement": "The slab's 5 methods with dispersion agree on the sign, and span 0.05 eV, or 9% of r²SCAN+rVV10's value."}], "states": [{"state": "the path's start", "is": "a minimum", "energy_eV": -1.0, "lengths_Å": {"H237–N205": 2.06, "Si141–S219": 4.27, "S219–H237": 1.36, "Si141–N205": 1.72}, "bonded_neighbours_Å": {"Si141": "N205 1.72, N131 1.74, N140 1.78, N116 1.81", "N205": "H210 1.01, H207 1.01, Si141 1.72", "S219": "H237 1.36, C218 1.82", "H237": "S219 1.36"}, "bader_charges_e": {"Si141": 3.18, "N205": -1.55, "S219": -0.16, "H237": 0.09, "sum over the atoms from the gas": -0.04}, "gap_eV": {"r²SCAN+rVV10": 3.83, "HSE06-D3(BJ)": 4.52}, "dipole_e_Å": 0.62}, {"state": "saddle 1", "is": "a saddle", "energy_eV": 0.06, "lengths_Å": {"H237–N205": 1.03, "Si141–S219": 2.82, "S219–H237": 2.28, "Si141–N205": 1.88}, "angles_deg": {"S219–H237–N205": 123, "Si141–N205–H237": 107, "H237–S219–Si141": 55, "N205–Si141–S219": 75}, "imaginary_wavenumber_per_cm": 114, "bonded_neighbours_Å": {"Si141": "N131 1.73, N140 1.75, N205 1.88, N116 1.90", "N205": "H210 1.02, H237 1.03, H207 1.03, Si141 1.88", "S219": "C218 1.82", "H237": "N205 1.03"}, "bader_charges_e": {"Si141": 3.07, "N205": -1.4, "S219": -0.63, "H237": 0.46}, "gap_eV": {"r²SCAN+rVV10": 3.11, "HSE06-D3(BJ)": 3.65}, "dipole_e_Å": 0.49}, {"state": "intermediate 1", "is": "a minimum", "energy_eV": -0.06, "lengths_Å": {"H237–N205": 1.02, "Si141–S219": 2.37, "S219–H237": 2.51, "Si141–N205": 1.99}}, {"state": "saddle 2", "is": "a saddle", "energy_eV": 0.04, "lengths_Å": {"H237–N205": 1.01, "Si141–S219": 2.25, "S219–H237": 2.61, "Si141–N205": 2.54}, "angles_deg": {"S219–H237–N205": 101, "Si141–N205–H237": 106, "H237–S219–Si141": 75, "N205–Si141–S219": 76}, "imaginary_wavenumber_per_cm": 118, "bonded_neighbours_Å": {"Si141": "N140 1.79, N131 1.80, N116 1.85, S219 2.25", "N205": "H237 1.01, H210 1.02, H207 1.02", "S219": "C218 1.83, Si141 2.25", "H237": "N205 1.01"}, "bader_charges_e": {"Si141": 2.99, "N205": -1.18, "S219": -0.72, "H237": 0.37}, "gap_eV": {"r²SCAN+rVV10": 3.76, "HSE06-D3(BJ)": 4.4}, "dipole_e_Å": 0.72}, {"state": "the path's end", "is": "a minimum", "energy_eV": -0.95, "lengths_Å": {"H237–N205": 1.02, "Si141–S219": 2.16, "S219–H237": 3.51, "Si141–N205": 4.88}, "bonded_neighbours_Å": {"Si141": "N131 1.74, N140 1.77, N116 1.79, S219 2.16", "N205": "H210 1.01, H237 1.02, H207 1.02", "S219": "C218 1.84, Si141 2.16", "H237": "N205 1.02"}, "bader_charges_e": {"Si141": 3.07, "N205": -1.1, "S219": -0.78, "H237": 0.36}, "gap_eV": {"r²SCAN+rVV10": 3.8, "HSE06-D3(BJ)": 4.46}, "dipole_e_Å": 0.9}, {"state": "the surface after the step", "is": "a minimum", "lengths_Å": {"Si141–S219": 2.16}, "bonded_neighbours_Å": {"Si141": "N131 1.74, N140 1.77, N116 1.79, S219 2.16", "S219": "C218 1.84, Si141 2.16"}, "bader_charges_e": {"Si141": 3.07, "S219": -0.78}, "gap_eV": {"r²SCAN+rVV10": 3.84, "HSE06-D3(BJ)": 4.52}, "band_edges_from_the_vacuum_eV": {"r²SCAN+rVV10": {"highest_filled": -4.68, "lowest_empty": -0.84}, "HSE06-D3(BJ)": {"highest_filled": -5.3, "lowest_empty": -0.79}}, "dipole_e_Å": 0.77}, {"state": "the leaving gas", "is": "a molecule of NH₃", "lengths_Å": {"H237–N205": 1.01}, "bonded_neighbours_Å": {"N205": "H207 1.01, H210 1.01, H237 1.01", "H237": "N205 1.01"}, "bader_charges_e": {"N205": -1.05, "H237": 0.35}, "homo_lumo_gap_eV": {"r²SCAN+rVV10": 6.23, "HSE06-D3(BJ)": 6.76}}], "vibrations_at_its_top": {"method": "r²SCAN+rVV10, harmonic, with imaginary wavenumbers written as negative", "moving_atoms": "C8H22N2SSi", "zero_point_energy_less_the_reactants_eV": 0.13, "wavenumbers_per_cm": [3599, 3460, 3387, 3234, 3146, 3081, 3074, 3067, 3039, 3033, 3029, 3017, 3009, 3006, 3004, 2991, 2989, 2984, 2980, 2976, 2972, 2959, 1624, 1583, 1539, 1507, 1499, 1496, 1490, 1482, 1472, 1471, 1464, 1450, 1396, 1382, 1377, 1362, 1338, 1334, 1323, 1319, 1312, 1291, 1280, 1278, 1249, 1242, 1214, 1204, 1139, 1089, 1078, 1072, 1053, 1050, 1025, 1013, 992, 934, 918, 901, 900, 850, 843, 796, 761, 749, 737, 706, 691, 658, 640, 554, 550, 490, 453, 382, 378, 344, 313, 296, 291, 277, 259, 236, 233, 212, 196, 183, 172, 163, 151, 119, 108, 93, 79, 66, 57, 46, 28, -112]}, "positions_Å": {"saddle 1": "N116 13.69 0.78 12.26; N131 14.37 3.42 12.51; N140 16.51 1.69 13.30; Si141 14.78 1.94 13.31; N205 14.30 0.91 14.81; H207 14.87 0.05 14.75; H210 13.31 0.66 14.76; C211 22.70 -3.42 17.08; C212 22.21 -2.17 16.36; C213 20.92 -1.62 16.95; C214 20.48 -0.31 16.31; C215 19.13 0.19 16.80; C216 18.77 1.57 16.26; C217 17.31 1.95 16.45; C218 16.99 3.33 15.88; S219 15.23 3.64 15.52; H220 23.57 -3.86 16.58; H221 21.91 -4.18 17.12; H222 22.98 -3.20 18.11; H223 22.99 -1.40 16.40; H224 22.03 -2.39 15.30; H225 21.03 -1.48 18.03; H226 20.12 -2.37 16.82; H227 20.44 -0.44 15.22; H228 21.24 0.46 16.51; H229 19.11 0.20 17.90; H230 18.36 -0.53 16.49; H231 19.43 2.32 16.71; H232 18.98 1.59 15.18; H233 16.71 1.20 15.94; H234 17.03 1.92 17.51; H235 17.56 3.46 14.95; H236 17.34 4.11 16.57; H237 14.52 1.48 15.64", "the surface after the step": "N116 13.69 0.75 12.27; N131 14.39 3.45 12.57; N140 16.46 1.69 13.31; Si141 14.70 1.87 13.23; C211 22.75 -2.94 16.69; C212 22.09 -1.67 16.15; C213 20.79 -1.37 16.87; C214 20.07 -0.13 16.36; C215 18.66 0.00 16.93; C216 17.92 1.26 16.50; C217 16.41 1.06 16.57; C218 15.59 2.28 16.14; S219 14.04 1.79 15.29; H220 23.64 -3.23 16.12; H221 22.05 -3.77 16.66; H222 23.06 -2.81 17.73; H223 22.77 -0.82 16.25; H224 21.87 -1.80 15.09; H225 20.96 -1.28 17.95; H226 20.12 -2.23 16.75; H227 20.01 -0.17 15.27; H228 20.66 0.77 16.61; H229 18.70 -0.06 18.02; H230 18.09 -0.88 16.61; H231 18.24 2.12 17.10; H232 18.17 1.50 15.46; H233 16.15 0.23 15.91; H234 16.11 0.76 17.58; H235 16.16 2.91 15.47; H236 15.28 2.89 17.00"}}, {"sort": "scission of its S–H bond", "equation": "OctSH → C₈H₁₇S* + H*, by S–H scission, opening one of the face's Si–N bonds", "reacting_bonds": {"where_the_path's_search_began": "with the molecule's H brought to an NH bonded to two Si, and its S to a Si atom bonded to four N and one Si, across the bond between those", "bonds_to_form": ["H237–N143", "S219–Si137"], "bonds_to_break": ["S219–H237", "N143–Si137"]}, "outcome": "Two saddles were found on the path.", "values": [{"quantity": "barrier, from the bound molecule to the highest saddle", "eV": {"r²SCAN+rVV10": 0.99, "HSE06-D3(BJ)": 1.03, "optB88-vdW": 1.03, "rev-vdW-DF2": 0.95, "ωB97M-V": 1.14}, "agreement": "The slab's 5 methods with dispersion span 0.19 eV, or 19% of r²SCAN+rVV10's value."}, {"quantity": "energy of the highest saddle, from the reactants apart", "eV": {"r²SCAN+rVV10": -0.05, "HSE06-D3(BJ)": -0.17, "optB88-vdW": -0.2, "rev-vdW-DF2": -0.01, "ωB97M-V": 0.07}, "agreement": "The slab's 5 methods with dispersion disagree on the sign, and span 0.27 eV, about a value near zero."}, {"quantity": "reaction energy with all the products on the surface, from the reactants apart", "eV": {"r²SCAN+rVV10": -0.68, "HSE06-D3(BJ)": -0.81, "optB88-vdW": -0.85, "rev-vdW-DF2": -0.61, "ωB97M-V": -0.67}, "agreement": "The slab's 5 methods with dispersion agree on the sign, and span 0.24 eV, or 35% of r²SCAN+rVV10's value."}], "states": [{"state": "saddle 1", "is": "a saddle", "energy_eV": -0.05, "lengths_Å": {"H237–N143": 1.23, "S219–Si137": 3.46, "S219–H237": 1.73, "N143–Si137": 1.83}, "angles_deg": {"S219–H237–N143": 160, "Si137–N143–H237": 99, "H237–S219–Si137": 38, "N143–Si137–S219": 58}, "imaginary_wavenumber_per_cm": 665, "bonded_neighbours_Å": {"Si137": "N99 1.72, N139 1.73, N113 1.75, N143 1.83, Si118 2.47", "N143": "H179 1.02, H237 1.23, Si137 1.83, Si118 1.83", "S219": "H237 1.73, C218 1.83", "H237": "N143 1.23, S219 1.73"}, "bader_charges_e": {"Si137": 3.17, "N143": -1.79, "S219": -0.55, "H237": 0.41, "sum over the atoms from the gas": -0.21}, "gap_eV": {"r²SCAN+rVV10": 3.07, "HSE06-D3(BJ)": 3.6}, "dipole_e_Å": 0.51}, {"state": "the path's end", "is": "a minimum", "energy_eV": -0.68, "lengths_Å": {"H237–N143": 1.01, "S219–Si137": 2.16, "S219–H237": 2.37, "N143–Si137": 3.33}, "bonded_neighbours_Å": {"Si137": "N99 1.73, N139 1.75, N113 1.77, S219 2.16", "N143": "H237 1.01, H179 1.01, Si118 1.73", "S219": "C218 1.82, Si137 2.16", "H237": "N143 1.01"}, "bader_charges_e": {"Si137": 3.08, "N143": -1.56, "S219": -0.72, "H237": 0.39, "sum over the atoms from the gas": -0.34}, "gap_eV": {"r²SCAN+rVV10": 3.75, "HSE06-D3(BJ)": 4.38}, "dipole_e_Å": 0.95}]}], "rates": {"about": "Rates are by transition-state theory, from each named method's energies on r²SCAN+rVV10's structures, with a value for each temperature. The spread is the range of the methods' logarithms. rev-vdW-DF2 and optB88-vdW are close kin, so their agreement shows little. Gases are ideal, with their translation, rigid rotation, symmetry number and spin. Calculated vibrations are r²SCAN+rVV10's harmonic ones, of the whole molecule and of the surface's light atoms that it engages. A small imaginary one counts as real, and any under 50 cm⁻¹ is raised to that. Estimated vibrations come from a rule of ours, which turns a gas's rigid motions into soft vibrations and is fitted to calculated ones, so their prefactors are only typical ones. On 919 calculated states, most of them outside that fit, it misses the free energy's thermal part by 12% on average (about 13-fold in a rate at 280 °C), and by far more with bulky ligands, so it's shifted to match a like calculated state where there is one. Every site is taken to cover 0.2 nm², to match the calculated one, to ignore its neighbours and to trap each molecule that strikes it while it's empty. Desorption follows from that by detailed balance. “At once” marks a constant over kT/h, about 10¹³ s⁻¹, where this theory fails and no spread is given. A reaction's rate is how fast an unreacted site is converted for good, if that were its only reaction. A product can fall back until its by-product leaves, or until a further step uses it up, which is assumed to take a second. Only the time that a site spends unreacted is counted, so a rate can exceed that step's. The rate includes the wait for a molecule, so it can't exceed the collisions, and methods that all reach that limit may still differ on the barrier. Tunnelling, other conformers and a weakly bound molecule's free gliding are left out, so the spread isn't the whole error. These are single steps on an ideal face, and not rates of growth.", "celsius": [150, 250, 350, 450], "gas_pressure_Pa": 10, "log10_collisions_with_a_site_per_second": [4.3, 4.3, 4.2, 4.2], "the_whole_molecule": {"vibrations": "calculated", "entropy_of_adsorption_J_per_mol_K_at_250_C_and_1_bar": -215, "desorption": {"log10_prefactor_per_second_at_250_C": 19.3, "arrhenius_activation_energy_eV_at_250_C": {"r²SCAN+rVV10": 0.94, "rev-vdW-DF2": 0.86, "optB88-vdW": 1.14, "HSE06-D3(BJ)": 1.1, "ωB97M-V": 0.98}, "log10_rate_constant_per_second": {"r²SCAN+rVV10": [8.1, 10.2, 11.7, 12.7], "rev-vdW-DF2": [9.0, 11.0, 12.3, "at once"], "optB88-vdW": [5.8, 8.4, 10.1, 11.3], "HSE06-D3(BJ)": [6.1, 8.7, 10.4, 11.6], "ωB97M-V": [7.6, 9.8, 11.3, 12.4], "spread": [3.2, 2.6, 2.2, null]}}, "log10_share_of_sites_taken_if_it_did_not_react": {"r²SCAN+rVV10": [-3.8, -6.0, -7.4, -8.5], "rev-vdW-DF2": [-4.7, -6.7, -8.1, -9.0], "optB88-vdW": [-1.4, -4.1, -5.9, -7.1], "HSE06-D3(BJ)": [-1.8, -4.4, -6.1, -7.4], "ωB97M-V": [-3.2, -5.5, -7.1, -8.2], "spread": [3.3, 2.6, 2.2, 1.9]}}, "reactions": [{"equation": "NH₂* + OctSH → C₈H₁₇S* + NH₃", "vibrations": "calculated", "over_its_transition_state_from_the_bound_molecule": {"log10_prefactor_per_second_at_250_C": 11.8, "arrhenius_activation_energy_eV_at_250_C": {"r²SCAN+rVV10": 1.16, "rev-vdW-DF2": 1.09, "optB88-vdW": 1.14, "HSE06-D3(BJ)": 1.16, "ωB97M-V": 1.2}, "log10_rate_constant_per_second": {"r²SCAN+rVV10": [-2.0, 0.6, 2.4, 3.7], "rev-vdW-DF2": [-1.1, 1.4, 3.1, 4.3], "optB88-vdW": [-1.8, 0.8, 2.6, 3.9], "HSE06-D3(BJ)": [-2.0, 0.7, 2.5, 3.8], "ωB97M-V": [-2.4, 0.3, 2.2, 3.5], "spread": [1.3, 1.1, 0.9, 0.8]}}, "log10_reverse_rate_constant_per_second": {"r²SCAN+rVV10": [-1.1, 1.1, 2.7, 3.8], "rev-vdW-DF2": [-0.7, 1.4, 2.9, 4.0], "optB88-vdW": [-1.2, 1.1, 2.6, 3.7], "HSE06-D3(BJ)": [-1.7, 0.7, 2.3, 3.4], "ωB97M-V": [-1.8, 0.6, 2.2, 3.4], "spread": [1.1, 0.8, 0.7, 0.6]}, "desorption_of_its_by_product": {"log10_prefactor_per_second_at_250_C": 14.8, "arrhenius_activation_energy_eV_at_250_C": {"r²SCAN+rVV10": 0.42, "rev-vdW-DF2": 0.38, "optB88-vdW": 0.44, "HSE06-D3(BJ)": 0.43, "ωB97M-V": 0.42}, "log10_rate_constant_per_second": {"r²SCAN+rVV10": [9.8, 10.7, 11.4, 11.8], "rev-vdW-DF2": [10.2, 11.1, 11.6, 12.0], "optB88-vdW": [9.5, 10.5, 11.2, 11.7], "HSE06-D3(BJ)": [9.6, 10.6, 11.3, 11.7], "ωB97M-V": [9.8, 10.7, 11.4, 11.8], "spread": [0.7, 0.6, 0.4, 0.3]}}, "log10_chance_that_a_colliding_molecule_reacts_before_it_leaves": {"r²SCAN+rVV10": [-10.1, -9.6, -9.3, -9.0], "rev-vdW-DF2": [-10.1, -9.6, -9.2, -9.0], "optB88-vdW": [-7.6, -7.5, -7.5, -7.5], "HSE06-D3(BJ)": [-8.1, -8.0, -7.9, -7.8], "ωB97M-V": [-10.0, -9.5, -9.2, -8.9], "spread": [2.5, 2.1, 1.8, 1.5]}, "log10_rate_per_site_per_second_if_it_were_the_only_reaction": {"r²SCAN+rVV10": [-5.8, -5.3, -5.0, -4.8], "rev-vdW-DF2": [-5.8, -5.3, -5.0, -4.8], "optB88-vdW": [-3.2, -3.3, -3.3, -3.3], "HSE06-D3(BJ)": [-3.8, -3.7, -3.6, -3.6], "ωB97M-V": [-5.6, -5.2, -4.9, -4.7], "spread": [2.6, 2.0, 1.7, 1.5]}}, {"equation": "OctSH → C₈H₁₇S* + H*, by S–H scission, opening one of the face's Si–N bonds", "note": "By r²SCAN+rVV10 at 150 °C its product mostly falls back, so its rate rests on the assumed further step, and would be higher if that is quicker.", "vibrations": "calculated and estimated", "over_its_transition_state_from_the_bound_molecule": {"log10_prefactor_per_second_at_250_C": 11.8, "log10_rate_constant_per_second": {"r²SCAN+rVV10": [-0.1, 2.2, 3.7, 4.9], "rev-vdW-DF2": [0.3, 2.5, 4.0, 5.1], "optB88-vdW": [-0.6, 1.8, 3.4, 4.6], "HSE06-D3(BJ)": [-0.6, 1.8, 3.4, 4.6], "ωB97M-V": [-2.0, 0.7, 2.5, 3.7], "spread": [2.3, 1.8, 1.5, 1.4]}}, "log10_rate_per_site_per_second_if_it_were_the_only_reaction": {"r²SCAN+rVV10": [-9.6, -10.9, -11.8, -12.5], "rev-vdW-DF2": [-10.4, -11.5, -12.3, -12.9], "optB88-vdW": [-7.6, -9.3, -10.4, -11.3], "HSE06-D3(BJ)": [-8.0, -9.6, -10.7, -11.5], "ωB97M-V": [-9.7, -11.0, -11.9, -12.5], "spread": [2.8, 2.2, 1.9, 1.6]}}]}, "run_times": ["placing of the adsorbate's starts, by geometry alone: 13 s on 4 vCPUs (Intel Xeon).", "relaxations with a learned potential, and not DFT, 2 runs (237 atoms): 1 to 87 s each on one shared H100.", "anneals by molecular dynamics, and relaxations with a learned potential, and not DFT, 3 runs (233 to 237 atoms): 41 to 74 s each on one shared H100.", "search for poses with the learned potential PET-MAD-S 1.6.0 and D3 (237 atoms): 3,277 s on 16 vCPUs (Intel Xeon).", "r²SCAN+rVV10 relaxation, with the learned potential PET-MAD choosing the steps, 14 runs (210 to 237 atoms): 51 to 1,007 s each on 16 vCPUs (AMD EPYC, Intel Xeon).", "r²SCAN+rVV10 single point, with a search for lower electronic states, 19 runs (210 to 237 atoms): 85 to 570 s each on 16 vCPUs (AMD EPYC, Intel Xeon).", "r²SCAN+rVV10 relaxation of a molecule in the DFT code, with the learned potential PET-MAD choosing the steps, 2 runs (4 to 27 atoms): 31 to 65 s each on 8 vCPUs (AMD EPYC, Intel Xeon).", "r²SCAN+rVV10 single point of a molecule in the DFT code, with a search for lower electronic states, 2 runs (4 to 27 atoms): 34 to 74 s each on 8 vCPUs (AMD EPYC, Intel Xeon).", "search for the step's paths with the learned potential PET-MAD and D3(BJ), 2 runs (237 atoms): 5,994 to 13,280 s each on 32 vCPUs (Intel Xeon).", "first guesses at the step's saddles with the learned potential PET-MAD and D3(BJ), 2 runs (237 atoms): 832 to 1,009 s each on 16 vCPUs (AMD EPYC).", "searches for saddles and their ends with a learned potential, and not DFT, 6 runs (237 atoms): 27 to 466 s each on one shared H100.", "turning groups about their bonds, with no energies, 2 runs: 7 to 8 s each on 4 vCPUs (AMD EPYC).", "checks of the proposed structures with the learned potential PET-MAD and D3(BJ), 2 runs (237 atoms): 404 to 647 s each on 8 vCPUs (AMD EPYC, Intel Xeon).", "r²SCAN+rVV10 search for saddles and their ends in the DFT code, with the learned potential PET-MAD choosing the steps, 2 runs (237 atoms): 1,257 to 1,891 s each on 32 vCPUs (AMD EPYC).", "rev-vdW-DF2 single point of a molecule in the DFT code, with a search for lower electronic states, 2 runs (4 to 27 atoms): 61 to 80 s each on 8 vCPUs (Intel Xeon).", "optB88-vdW single point of a molecule in the DFT code, with a search for lower electronic states, 2 runs (4 to 27 atoms): 24 to 111 s each on 8 vCPUs (AMD EPYC, Intel Xeon).", "HSE06-D3(BJ) single point of a molecule in the DFT code, with a search for lower electronic states (27 atoms): 31 s on 16 vCPUs (AMD EPYC).", "ωB97M-V single point of a molecule in the DFT code, with a search for lower electronic states (27 atoms): 62 s on 16 vCPUs (AMD EPYC).", "rev-vdW-DF2 single point, with a search for lower electronic states, 2 runs (210 to 237 atoms): 91 to 101 s each on 16 vCPUs (AMD EPYC).", "optB88-vdW single point, with a search for lower electronic states, 2 runs (210 to 237 atoms): 79 to 154 s each on 16 vCPUs (AMD EPYC, Intel Xeon).", "HSE06-D3(BJ) single point, with a search for lower electronic states, 2 runs (210 to 237 atoms): 444 to 1,089 s each on 16 vCPUs (AMD EPYC, Intel Xeon).", "a run of the DFT code that needed more memory, 4 runs (210 to 237 atoms): 440 to 1,355 s each on 16 vCPUs (AMD EPYC, Intel Xeon).", "ωB97M-V single point, with a search for lower electronic states (210 atoms): 55 s on one H200.", "rev-vdW-DF2 single points on 5 structures in the DFT code, with a search for lower electronic states, 2 runs (237 atoms): 1,322 to 1,403 s each on 16 vCPUs (Intel Xeon).", "optB88-vdW single points on 5 structures in the DFT code, with a search for lower electronic states, 2 runs (237 atoms): 400 to 1,309 s each on 16 vCPUs (AMD EPYC, Intel Xeon).", "HSE06-D3(BJ) single points on 5 structures in the DFT code, with a search for lower electronic states, 2 runs (237 atoms): 2,233 to 4,684 s each on 16 vCPUs (AMD EPYC, Intel Xeon).", "ωB97M-V single points on 5 structures in the DFT code, with a search for lower electronic states, 2 runs (237 atoms): 4,774 to 5,955 s each on 32 vCPUs (AMD EPYC).", "r²SCAN+rVV10 search for saddles and their ends in the DFT code, with the learned potential PET-MAD choosing the steps (237 atoms): 9,023 s on 16 vCPUs (Intel Xeon).", "HSE06-D3(BJ) single point of a molecule in the DFT code, with a search for lower electronic states (4 atoms): 97 s on 8 vCPUs (Intel Xeon).", "ωB97M-V single point of a molecule in the DFT code, with a search for lower electronic states (4 atoms): 164 s on 8 vCPUs (Intel Xeon).", "r²SCAN+rVV10 force constants by finite differences in the DFT code, 20 runs (210 to 237 atoms): 601 to 3,438 s each on 16 vCPUs (AMD EPYC, Intel Xeon).", "r²SCAN+rVV10 force constants by finite differences in the DFT code, 2 runs (4 to 27 atoms): 53 to 2,225 s each on 8 vCPUs (AMD EPYC).", "ωB97M-V single point, with a search for lower electronic states (237 atoms): 949 s on 32 vCPUs (AMD EPYC)."]}